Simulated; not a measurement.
{"formula": "Y6IrSb2", "space_group": "P-62m", "property": "a calculation that gave no result", "of": {"calculation": "magnetocrystalline anisotropy", "settings": {"functional": "r2SCAN", "self-consistent": false}}, "method": {"name": "magnetocrystalline anisotropy, for the crystal as relaxed in r²SCAN+rVV10", "program": "dft"}, "notes": ["The remaining notes are on the crystal's structure and ground state.", "r²SCAN+rVV10 can give a metal moments that are too large, or that the real one lacks, and can choose the wrong order."], "structure": {"cell": {"a": 8.234, "c": 4.145}, "sites": [["Y", "3f", 0.3994, 0, 0], ["Y", "3g", 0.7591, 0, 0.5], ["Ir", "1a", 0, 0, 0], ["Sb", "2d", "1/3", "2/3", 0.5]], "relaxed_in": "r²SCAN+rVV10", "starting_structure": "a calculated one from the Open Quantum Materials Database"}, "ground_state": {"method": "r²SCAN+rVV10", "program": "dft", "energy_above_hull_meV_per_atom": 19, "magnetic_order": "ferromagnetic"}, "notes_on_the_results": {"notes": ["The anisotropy is not settled, since the spins' response to spin–orbit coupling could not be solved."]}, "run_times": {"this_calculation": ["r²SCAN single point with force-theorem magnetic anisotropy, stopped by an error (9 atoms, 225 k-points, spin-polarised): 59 s on 16 vCPUs (AMD EPYC)."]}}